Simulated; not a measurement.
{"formula": "Mg2Zn5", "space_group": "Ibam", "property": "plasma frequency and Fermi velocity", "method": {"name": "r²SCAN", "program": "The DFT code and BoltzTraP2 26.3.1", "known_error": "In our tests on 28 metals, its plasma frequencies missed the measured ones by 13% in the median and were mostly too high, most of all in the magnets Fe and FeSn, at 1.7 and 2.6 times the measured."}, "notes": ["BoltzTraP2 interpolated the bands from 2758 irreducible k-points. The sums over the Fermi surface are at 300 K, without spin–orbit coupling. The plasma frequency is Drude's, unscreened. All electrons are taken to have one mean free path λ, which isn't calculated. Correlations that make electrons heavier are left out."], "structure": {"cell": {"a": 6.616, "b": 12.203, "c": 5.604}, "sites": [["Mg", "8j", 0.1734, 0.4063, 0], ["Zn", "4a", 0, 0, 0.25], ["Zn", "8g", 0, 0.2335, 0.25], ["Zn", "8j", 0.2434, 0.6312, 0]], "relaxed_in": "r²SCAN", "starting_structure": "a calculated one from the Alexandria database"}, "values": {"plasma_frequency_eV": 6.54, "rms_fermi_velocity_1e5_m_per_s": 10.1, "resistivity_times_mean_free_path_1e-16_ohm_m2": 12.2, "lowest_plasma_frequency_eV": 6.32, "highest_plasma_frequency_eV": 6.73, "resistivity_times_mean_free_path_along_best_axis_1e-16_ohm_m2": 11.6, "resistivity_times_mean_free_path_along_worst_axis_1e-16_ohm_m2": 13.0}, "ground_state": {"method": "r²SCAN", "program": "dft", "energy_above_hull_meV_per_atom": 73, "magnetic_order": "none"}, "notes_on_the_results": {"notes": ["The plasma frequency is 6.73 eV along b, 6.57 along c and 6.32 along a, with a root mean square of 6.54. On their own k-mesh, these sums have 0.26 states per eV and atom at the Fermi level.", "The resistivity times λ is 11.6 × 10⁻¹⁶ Ω m² along b, 12.2 along c and 13.0 along a, with a harmonic mean of 12.2."]}, "run_times": {"this_property": ["r²SCAN single point with band energies, 10 runs (14 atoms, 240 k-points): from 11 s (bands at 65 k-points) to 53 s (bands at 1,379 k-points) on 16 vCPUs (AMD EPYC), summing to 5.1 min.", "BoltzTraP2, band interpolation and Boltzmann transport, 5 runs (14 atoms, 9 bands): from 12 s (65 irreducible k-points) to 62 s (2,758 irreducible k-points) on 4 vCPUs (AMD EPYC), summing to 2.1 min.", "Together these used 90 vCPU-minutes."]}}